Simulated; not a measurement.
{"formula": "Fe2Se3S", "space_group": "Pm", "property": "electronic permittivity and Born charges", "method": {"name": "HSE06 perturbation theory, with the ions held, on the structure from r²SCAN", "program": "dft", "known_error": "In our tests of HSE06 on 19 crystals without moments, the electronic permittivity was typically 2% from the measured one, and at worst 35% too low."}, "notes": ["The indices and the reflectance, at normal incidence, hold well below the gap and above the vibrations, and the polarisability is by Clausius and Mossotti's relation. A single permittivity is a mean over directions, and the single index and the reflectance follow from the mean electronic permittivity. The principal indices are listed lowest first, and the birefringence is their spread.", "Tensors have x along a and y in the plane of a and b, and a Born tensor is that of the atom at its site's listed position, with a row for each direction of the field. An element's sites are numbered in the structure's order.", "The structure's stability wasn't tested in HSE06."], "caution": "Some of these results are doubtful; see the notes after them.", "values": {"electronic_permittivity": 11.9, "refractive_index": 3.45, "principal_refractive_indices": [3.167, 3.455, 3.701], "birefringence": 0.535, "reflectance_below_the_gap": 0.303, "electronic_polarisability_Å3_per_formula_unit": 17.6, "electronic_permittivity_tensor": [[13.6, 0, -0.4], [0, 10.0, 0], [-0.4, 0, 12.0]], "born_charges_e": [{"site": "Fe1", "mean": -2.4, "tensor": [[-2.82, 0, 0.08], [0, -1.63, 0], [0.81, 0, -2.76]]}, {"site": "Fe2", "mean": -2.5, "tensor": [[-2.78, 0, -0.01], [0, -1.69, 0], [-0.77, 0, -3.04]]}, {"site": "Se1", "mean": 1.22, "tensor": [[1.47, 0, 0.4], [0, 0.89, 0], [0.76, 0, 1.29]]}, {"site": "Se2", "mean": 1.29, "tensor": [[1.32, 0, 0.54], [0, 0.93, 0], [0.48, 0, 1.63]]}, {"site": "Se3", "mean": 1.29, "tensor": [[1.5, 0, -0.53], [0, 0.87, 0], [-0.68, 0, 1.5]]}, {"site": "S", "mean": 1.11, "tensor": [[1.31, 0, -0.48], [0, 0.63, 0], [-0.59, 0, 1.38]]}]}, "structure": {"cell": {"a": 4.704, "b": 3.534, "c": 5.674, "beta": 91.01}, "sites": [["Fe", "1a", 0, 0, 0], ["Fe", "1b", 0.4848, 0.5, 0.4875], ["Se", "1a", 0.2013, 0, 0.6242], ["Se", "1a", 0.7759, 0, 0.3632], ["Se", "1b", 0.6998, 0.5, 0.869], ["S", "1b", 0.2789, 0.5, 0.1254]], "relaxed_in": "r²SCAN", "starting_structure": "a calculated one from the Open Quantum Materials Database"}, "ground_state": {"method": "r²SCAN", "program": "dft", "energy_above_hull_meV_per_atom": 38, "magnetic_order": "none"}, "notes_on_the_results": {"notes": ["Where the gap without exact exchange is narrow or closed, as it is here, HSE06's electronic permittivity can be far off.", "The remaining notes are on the crystal's structure and ground state.", "At its size, the gap in r²SCAN is typically 20 to 40% too narrow, by our tests, and can be under half the real one."]}, "run_times": {"this_property": ["HSE06 single point (6 atoms, 90 k-points): 12 s on 16 vCPUs (AMD EPYC).", "HSE06 DFPT permittivity and Born charges with their ground state (6 atoms, 90 k-points, further k-points of its own for the field's response): 92 s on 16 vCPUs (AMD EPYC).", "Together these used 28 vCPU-minutes."]}}